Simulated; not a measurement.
{"formula": "Mg6GaBi3", "space_group": "Pbam", "property": "relaxed structure and formation energy", "method": {"name": "r²SCAN+rVV10", "program": "our DFT code"}, "notes": ["A learned potential took the relaxation's first steps, and DFT finished it. No distortion of lower symmetry was looked for, except any that an order of spins or orbitals brings, so the crystal may be unstable against one.", "The values with spin–orbit coupling rest on a further run, with no atom moved. All the others leave it out. In our tests on six compounds, our DFT code and VASP differed by 0.01 eV per atom on average in the coupling's effect on the formation energy.", "The hull is built from a list of measured and predicted phases of these elements, in the same method. Most of those were relaxed by a learned potential and then loosely by DFT, which in a few left the potential's cell as it was.", "Without spin–orbit coupling, which lowers free atoms of Tl, Pb, Bi and Po, the cohesive energy is too high.", "The states at the Fermi level are averaged over about 0.1 eV.", "A label such as Mg1 counts that element's sites, in the structure's order.", "The formation energy is relative to hcp Mg, α-Ga and rhombohedral Bi.", "Our list of phases has no other structure of this formula, so none was compared."], "structure": {"cell": {"a": 8.377, "b": 13.969, "c": 4.422}, "sites": [["Mg", "4g", 0.0524, 0.2819, 0], ["Mg", "4g", 0.1508, 0.9322, 0], ["Mg", "4h", 0.1994, 0.5771, 0.5], ["Ga", "2b", 0, 0, 0.5], ["Bi", "2c", 0, 0.5, 0], ["Bi", "4h", 0.1784, 0.7858, 0.5]], "relaxed_in": "r²SCAN+rVV10", "before_relaxation": {"source": "a calculated one from the Alexandria database", "space_group": "P2_1/c", "cell": {"a": 4.517, "b": 8.442, "c": 14.114, "beta": 90.88}, "sites": [["Mg", "4e", 0.0016, 0.2004, 0.4225], ["Mg", "4e", 0.4919, 0.0486, 0.7193], ["Mg", "4e", 0.4918, 0.6519, 0.4338], ["Ga", "2a", 0, 0, 0], ["Bi", "2d", 0.5, 0, 0.5], ["Bi", "4e", 0.0238, 0.1813, 0.2131]]}}, "values": {"formation_energy_eV_per_atom": -0.18, "energy_above_hull_meV_per_atom": 93, "cohesive_energy_eV_per_atom": 2.34, "band_gap_eV": 0.0, "states_at_fermi_level_per_eV_per_atom": 0.17, "unenhanced_sommerfeld_coefficient_mJ_per_K2_per_mol_of_atoms": 0.4, "density_g_per_cm3": 5.41, "volume_Å3_per_atom": 25.87, "magnetic_order": "none", "formation_energy_with_spin_orbit_eV_per_atom": -0.162, "band_gap_with_spin_orbit_eV": 0.0, "states_at_fermi_level_with_spin_orbit_per_eV_per_atom": 0.18, "dimensions_of_bonding": 3, "is_polar": false, "nearest_neighbours_Å": {"Mg–Ga": 2.72, "Mg–Bi": 2.92}, "neighbours": {"Mg1": "5 Bi (1 at 3.08, 2 at 3.09 and 2 at 3.16 Å) and 4 Mg (1 at 3.25, 1 at 3.44 and 2 at 3.63 Å)", "Mg2": "2 Ga at 2.72 Å (109° apart), 3 Bi (2 at 3.02 and 1 at 3.07 Å) and 5 Mg (1 at 3.16, 3 at 3.25 and 1 at 3.44 Å)", "Mg3": "1 Ga at 2.74 Å, 3 Bi (1 at 2.92 and 2 at 2.97 Å) and 4 Mg (2 at 3.25 and 2 at 3.63 Å)", "Ga": "6 Mg (4 at 2.72 and 2 at 2.74 Å) and 2 Bi at 3.35 Å", "Bi1": "8 Mg (4 at 2.97, 2 at 3.07 and 2 at 3.08 Å)", "Bi2": "7 Mg at 2.92 to 3.16 Å and 1 Ga at 3.35 Å"}, "lowest_mixture_of_other_formulas": [{"formula": "Mg3Bi2", "space_group": "P-3m1", "share_of_atoms": 0.75, "formation_energy_eV_per_atom": -0.31, "structure_is_from": "the Materials Project"}, {"formula": "Mg2Ga", "space_group": "P-62c", "share_of_atoms": 0.15, "formation_energy_eV_per_atom": -0.152, "structure_is_from": "the Materials Project"}, {"formula": "MgGa", "space_group": "Cmcm", "share_of_atoms": 0.1, "formation_energy_eV_per_atom": -0.17, "structure_is_by_analogy": true}], "energy_above_that_mixture_meV_per_atom": 93}, "notes_on_the_results": {"notes": ["The crystal's relaxation began in space group P2_1/c with 20 atoms in the primitive cell, and ended within 0.03 Å of the higher symmetry of space group Pbam.", "No moments survive from a start with parallel spins.", "Its electrons could fill whole bands, but these overlap the next by at least 0.97 eV."], "on_the_method": {"known_error": "On compounds with a large volume per atom in our tests, it missed measured formation enthalpies by 0.06 eV per atom and volumes by 1.7% on average. Its competing phases and elements may have used any of our builds. Put on one zero, their energies agreed within 0.13 meV per atom in nine of ten, but about one magnetic run in fifty ended in another state."}}, "run_times": {"relaxation_and_ground_state": ["The learned potential PET-MAD, first guess at the structure, which DFT may not use (20 atoms): 14 s on 4 vCPUs (AMD EPYC).", "Our DFT code, r²SCAN+rVV10 single point, 3 runs (20 atoms): from 9 s (72 k-points, light settings) to 26 s (72 k-points, spin-polarised, light settings) on 16 vCPUs (Intel Xeon), summing to 56 s.", "Our DFT code, r²SCAN+rVV10 relaxation, 2 runs (20 atoms): 41 s (180 k-points, 4 steps) and 54 s (72 k-points, 11 steps) on 16 vCPUs (Intel Xeon).", "Our DFT code, r²SCAN+rVV10 single point with band energies (20 atoms, 84 k-points, bands at 155 k-points): 29 s on 16 vCPUs (Intel Xeon).", "Our DFT code, r²SCAN+rVV10 single point with density of states (20 atoms, 42 k-points, 336-point k-mesh for the density of states): 27 s on 16 vCPUs (Intel Xeon).", "Our DFT code, r²SCAN+rVV10+SOC single point with density of states (20 atoms, 42 k-points, 336-point k-mesh for the density of states): 79 s on 16 vCPUs (Intel Xeon).", "Together these used 77 vCPU-minutes."]}}